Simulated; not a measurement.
{"formula": "Li3NpPu2Te6", "space_group": "C2/m", "property": "orbital make-up of the electronic states", "method": {"name": "r²SCAN+rVV10, with Löwdin's projections of the states", "program": "our DFT code", "known_error": "In our tests on 61 crystals, our DFT code and VASP agreed within 0.05 eV on a centre and 1 point on a share nine times in ten, but another choice of orbitals often changes a share by 10 to 60% of itself, and typically moves a centre by 0.1 eV, or by 0.3 for an early metal's d and 0.7 for a metal's p."}, "notes": ["Our DFT code projects the states on free atoms' orbitals, made orthogonal by Löwdin's method, and our own script averages over energy, so counts and shares are approximate.", "A shell's centre is the mean energy of the middle 80% of its filled states, over all its element's atoms, and its marks are the means around their 10% and 90% points. Its count includes its share of the bonds, so a formally empty shell has one too.", "Energies are from the valence-band top, and states are counted down to −12 eV, or −17 for Np 6d, Pu 6d, Te 5s and Te 5p. A shell may have gaps between its marks, so its centre is a mean and needn't be a level. Weight in a distant band can pull a mark far out, and the centre too.", "In reality the 5f states of Np and Pu are much changed by spin–orbit coupling and by correlation, which are left out, so their figures are only a rough guide.", "The shares of the highest filled and the lowest empty state are means over any states that are degenerate with them. Those within 0.3 eV can differ, since a flatter band nearby can outweigh that state.", "The rest of the states lies in shells that aren't named, such as most elements' outer s, or in no orbital, as between the atoms. Most metals' empty p shells aren't projected on, so their neighbours' counts and shares take in part of that weight.", "The d shells of Np and Pu are wide enough to take in part of the neighbours' states, so their weight in the filled states can be too high.", "These states are calculated without spin–orbit coupling, which would split Te 5p.", "The remaining notes are on the crystal's structure and ground state.", "A partly filled 5f shell has several states in r²SCAN, and a calculation can end in one that is up to 0.1 eV per atom above the lowest, with another gap and another ranking of the magnetic orders.", "The ground state's moments on neptunium and plutonium are the spins alone, without the orbital moments that spin–orbit coupling brings. The real moments on neptunium and plutonium, and their order, may be quite different, or they may vanish.", "r²SCAN+rVV10 can choose the wrong magnetic order, or give one to a crystal that really has none."], "caution": "The crystal's structure or ground state is in some doubt; see the notes after the results.", "structure": {"cell": {"a": 7.691, "b": 13.266, "c": 7.446, "beta": 109.97}, "sites": [["Li", "2a", 0, 0, 0], ["Li", "4g", 0, 0.3337, 0], ["Np", "2d", 0, 0.5, 0.5], ["Pu", "4h", 0, 0.1668, 0.5], ["Te", "4i", 0.2514, 0, 0.7585], ["Te", "8j", 0.2475, 0.1668, 0.2402]], "relaxed_in": "r²SCAN+rVV10", "starting_structure": "a calculated one from the Alexandria database"}, "values": {"filled_shells": {"Np 6d": {"electrons_per_atom": 2.0, "centre_eV": null, "lower_mark_eV": null, "upper_mark_eV": -1.4}, "Np 5f": {"electrons_per_atom": 4.2, "centre_eV": -0.69, "lower_mark_eV": -1.7, "upper_mark_eV": -0.3}, "Pu 6d": {"electrons_per_atom": 2.1, "centre_eV": null, "lower_mark_eV": null, "upper_mark_eV": -1.4}, "Pu 5f": {"electrons_per_atom": 5.4, "centre_eV": -0.95, "lower_mark_eV": -1.9, "upper_mark_eV": -0.4}, "Te 5s": {"electrons_per_atom": 1.7, "centre_eV": -10.69, "lower_mark_eV": -11.1, "upper_mark_eV": -9.6}, "Te 5p": {"electrons_per_atom": 4.6, "centre_eV": -2.32, "lower_mark_eV": -3.6, "upper_mark_eV": -1.2}}, "shares_within_0.3_eV_of_the_valence_band_top_percent": {"Np 5f": 36, "Pu 5f": 31, "Te 5p": 28, "Pu 6d": 3, "Np 6d": 1, "the rest": 1}, "shares_within_0.3_eV_of_the_conduction_band_bottom_percent": {"Pu 5f": 87, "Te 5p": 6, "Pu 6d": 3, "Np 6d": 2, "Np 5f": 1, "the rest": 1}, "shares_of_the_highest_filled_state_percent": {"Te 5p": 52, "Pu 5f": 25, "Np 5f": 22, "the rest": 2}, "shares_of_the_lowest_empty_state_percent": {"Pu 5f": 95, "Np 6d": 2, "Pu 6d": 1, "Te 5p": 1}, "other_spins_edge_below_the_valence_band_top_eV": 0.74, "other_spins_edge_above_the_conduction_band_bottom_eV": 0.94, "top_and_bottom_have_opposite_spins": false}, "ground_state": {"method": "r²SCAN+rVV10", "program": "our DFT code", "energy_above_hull_meV_per_atom": 7, "magnetic_order": "ferromagnetic", "kind_of_order_is_decided_in_this_method": false}, "notes_on_the_results": {"notes": ["Part of Np 6d lies far down, among the s bands, which pull its lower mark down to −10.4 eV, and can pull its centre too, which comes out at −3.33 eV, so neither is given as a value.", "Part of Pu 6d lies far down, among the s bands, which pull its lower mark down to −10.7 eV, and can pull its centre too, which comes out at −3.75 eV, so neither is given as a value.", "The remaining notes are on the crystal's structure and ground state.", "The magnetic order is undecided, since an order that lay near or below parallel spins in rougher runs has no final run on this structure.", "In r²SCAN+rVV10, a gap as narrow as this crystal's is often half the real one, or less."]}, "run_times": {"this_property": ["Our DFT code, r²SCAN+rVV10 single point with density of states, with its SCF unconverged (24 atoms, 48 k-points, 320-point k-mesh for the density of states, spin-polarised): 8.0 min on 16 vCPUs (Intel Xeon).", "Our DFT code, r²SCAN+rVV10 single point with density of states (24 atoms, 48 k-points, 320-point k-mesh for the density of states, spin-polarised): 27 min on 32 vCPUs (Intel Xeon).", "Together these used 17 vCPU-hours."]}}